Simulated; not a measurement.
{"formula": "KPdF4", "space_group": "Cmcm", "property": "band gap", "method": {"name": "HSE06, without phonons or spin–orbit coupling", "program": "our DFT code", "known_error": "In our one test on a magnet of a 4d or 5d metal HSE06's gap was about 2 eV wider than the measured one, and in 44 magnetic insulators of 3d metals it missed by 0.7 eV on average."}, "notes": ["Whether the gap is direct is judged in the zone of the magnetic cell, which is twice as large as the crystal's primitive cell and folds its bands.", "The remaining notes are on the crystal's structure and ground state.", "r²SCAN can choose the wrong magnetic order, or give one to a crystal that really has none."], "values": {"band_gap_eV": 1.76, "gap_type": "indirect", "least_direct_gap_eV": 2.46, "sizes_of_the_largest_moments_within_atomic_spheres_μB": {"Pd": 0.55}}, "structure": {"cell": {"a": 4.176, "b": 11.697, "c": 7.846}, "sites": [["K", "4c", 0, 0.2841, 0.25], ["Pd", "4a", 0, 0, 0], ["F", "4b", 0, 0.5, 0], ["F", "4c", 0, 0.0488, 0.25], ["F", "8f", 0, 0.1604, 0.5541]], "relaxed_in": "r²SCAN", "starting_structure": "a calculated one from the Open Quantum Materials Database"}, "ground_state": {"method": "r²SCAN", "program": "our DFT code", "energy_above_hull_meV_per_atom": 23, "band_gap_eV": 0.19, "magnetic_order": "antiferromagnetic"}, "repeats": [{"of": "relaxation and ground state", "report": ["VASP relaxed KPdF₄ again in r²SCAN, from our DFT code's structure but with its own starting spins, with VASP's own PAW files and energies of the elements. Our DFT code's values are in brackets.", "It has space group Cmcm, with a = 4.180 Å (4.176 Å), b = 11.686 Å (11.697 Å), c = 7.845 Å (7.846 Å), and no atom shifted by more than 0.005 Å within the cell.", "Formation energy: −2.094 eV per atom (−2.082).", "Volume: 15.97 Å³ per atom (15.97).", "Gap in HSE06: 1.73 eV (1.76).", "Gap in r²SCAN: 0.22 eV (0.19).", "Net moment: 0.00 μB per formula unit (0.00).", "Largest site moment: 0.42 μB (0.41).", "Magnetism: antiferromagnetic, with no net moment. Spins are opposed in all of the Pd–Pd pairs at 3.92 Å and in all at 4.18 Å. The spins form alternating (112) layers, 2.8 Å apart. The pairs that F bridges at over 140° are Pd–F–Pd at 3.92 Å (147°) and 4.18 Å (180°), all opposed. The moments within atomic spheres, whose radii are about 0.4 of each atom's shortest bond and so grow with it, are Pd ±0.42 μB.", "This is the lowest state found from 12 collinear starts. On the structure relaxed from parallel spins, rougher runs with fewer k-points give the states these energies in meV per Pd, by the share of Pd–Pd pairs that are opposed: this order (all at 3.94 Å, all at 4.14 Å and half at 6.22 Å), −27; parallel (0.2 μB on Pd), −14.9; half at 3.94 Å, all at 4.14 Å and half at 6.22 Å, −11.3; none at 3.94 Å, none at 4.14 Å and all at 6.22 Å (0.2 μB on Pd), −10.0; no moments, 0. With each relaxed and with the full k-points, this state lies 22 meV per Pd below the state without moments. The list leaves out further states, from −8.6 up. In the list, the states at −14.9, −11.3, −10.0 and 0 are metals.", "For the gap, VASP ran HSE06 on a coarse k-mesh. Its gap is corrected by the change in our DFT code's from that mesh to the ground state's, which is +0.34 eV."], "run_times": {"this_calculation": ["The learned potential PET-OMat, finite-difference Hessian to precondition DFT's relaxation, 9 runs: from 5 s to 13 s (both of those: 12 atoms) on 4 vCPUs (AMD EPYC), summing to 72 s.", "Our DFT code, HSE06 single point with band energies (24 atoms, 2 k-points, bands at 3 k-points, spin-polarised): 17 s on 16 vCPUs (Intel Xeon)."]}}, {"of": "a hybrid functional", "report": ["VASP repeated HSE06 on the ground state's structure, at the same band edges, and found a gap of 1.72 eV. It ran on a coarse k-mesh. Its gap is corrected by the change in our DFT code's from that mesh to a finer one, which is +0.34 eV and is included in that figure.", "Moments in HSE06: Pd 0.44 (0.41 before) μB, with a net moment of 0.00 μB per formula unit."], "run_times": {"this_calculation": ["Our DFT code, HSE06 single point with band energies (24 atoms, 2 k-points, bands at 3 k-points, spin-polarised): 17 s on 16 vCPUs (Intel Xeon)."]}}], "run_times": {"this_property": ["Our DFT code, HSE06 single point with band energies, 5 runs (24 atoms, 24 k-points, spin-polarised): from 39 s to 87 s (both of those: bands at 10 k-points) on 16 vCPUs, summing to 5.0 min."]}}